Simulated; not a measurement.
{"formula": "Mg2GeSe4", "space_group": "Pnma", "property": "point defect", "of": {"defect": "Mg on Ge's site"}, "method": {"name": "r²SCAN supercell at one k-point, searched from several starting structures in PBEsol, corrected for its size, and set against HSE06's band edges", "program": "VASP 6.6.1, with our DFT code for the band edges and the permittivity, and pydefect 0.10.1 for the correction", "known_error": "This sort of defect wasn't checked systematically, but donors' levels deeper than 0.1 eV were 0.4 eV from measured ones on average, and anion vacancies' 0.6 eV, and localised holes were up to 0.8 eV too deep; formation energies were 0.5 eV off for Schottky and Frenkel pairs, nearly all in halides, and a like calculation of neutral oxygen vacancies was 0.8 eV off."}, "notes": ["Charges from +4 to −2 were calculated, in a supercell of 56 atoms whose images lie 10.1 Å apart. There, at one mean-value k-point, away from Γ, VASP relaxed 25 defect structures with PBEsol, and then, with r²SCAN, the best at each charge that the defect held. A relaxation stops, often at its first step in the second functional, once it is predicted to gain under 4 meV more in the first or 8 meV in the second, and that gain is counted. One that runs out of steps may have up to 50 meV left. The size correction (after Kumagai and Oba) uses a static permittivity of 9.8 to 11.5 by axis.", "This Mg has no valence electron left to give once the defect's charge is −2, so at +2 the further holes are on the host's atoms. Only the nearest neighbours are listed, so longer bonds may be left out. HSE06 often makes so wide a gap too narrow, by a few tenths of an eV or, in the widest, by over 2 eV, so levels may lie further from one edge or both than is given, and one just inside the true gap may be missed. The edges' error also passes into the formation energies of charged states, and of those with a shallow or localised carrier.", "The remaining notes are on the crystal's structure and ground state.", "The gap in r²SCAN is typically 20 to 30% too narrow, by our tests."], "caution": "The crystal's structure or ground state is in some doubt; see the notes after the results.", "values": {"host_band_gap_eV": 2.43, "stable_charges": [2, -1, -2], "further_charges_may_be_stable": true, "transition_levels": [{"charges": "+2/-1", "above_valence_band_eV": 0.68, "below_conduction_band_eV": 1.75}, {"charges": "-1/-2", "above_valence_band_eV": 0.98, "below_conduction_band_eV": 1.45, "kind": "hole localised at the defect"}], "formation_energy_with_fermi_level_at_valence_band_top_eV": {"+2": 0.96, "+1": 1.94, "0": 2.33, "-1": 2.99, "-2": 3.96}, "formation_energy_with_fermi_level_in_mid_gap_eV": 1.54, "growth_for_these_energies": {"favours_the_defect": "most", "chemical_potentials_from_elements_at_0_K_eV": {"Mg": -2.91, "Ge": -0.99}, "in_equilibrium_with": ["solid MgSe from the Materials Project", "solid MgSe₂ from the Materials Project"]}, "opposite_growth": {"chemical_potentials_from_elements_at_0_K_eV": {"Mg": -2.52, "Ge": 0.0}, "in_equilibrium_with": ["elemental Ge", "solid GeSe₂ from the Materials Project"], "adds_to_formation_energy_eV": 0.6}, "unpaired_electrons": {"+2": 0, "-1": 1, "-2": 0}, "capture_of_a_carrier": {"charge_before": 2, "captures": "electron", "zero_phonon_line_eV": 1.45, "relaxation_energy_eV": 1.08, "mean_phonon_energy_meV": 15, "huang_rhys_factor": 70.0, "classical_barrier_to_nonradiative_capture_eV": 0.03, "emission_peak_if_radiative_eV": null, "emission_width_at_300_K_eV": null}}, "structure": {"cell": {"a": 13.503, "b": 7.856, "c": 6.341}, "sites": [["Mg", "4a", 0, 0, 0], ["Mg", "4c", 0.2312, 0.25, 0.4968], ["Ge", "4c", 0.4116, 0.25, 0.9108], ["Se", "4c", 0.0709, 0.25, 0.748], ["Se", "4c", 0.4073, 0.25, 0.2787], ["Se", "8d", 0.168, 0.5157, 0.2458]], "relaxed_in": "r²SCAN", "starting_structure": "a calculated one from the Materials Project"}, "ground_state": {"method": "r²SCAN", "program": "our DFT code", "energy_above_hull_meV_per_atom": 0, "magnetic_order": "none"}, "notes_on_the_results": {"notes": ["Aligned by the mean electrostatic potential, HSE06's valence-band top lies 0.34 eV below r²SCAN's, and its conduction-band bottom 0.22 eV above r²SCAN's, whose gap is 1.87 eV with the supercell's settings. Unless it is said below, a deep level stays put while those edges move, so its depth changes by that edge's shift.", "The level (+2/−1) takes more than one electron at once (negative U), and there the charge +1 lies 0.31 eV higher and 0 lies 0.02 eV higher. At the level (−1/−2) the hole is localised on a pair of Se that were 3.92 Å apart. Its energy is taken from the orbital that it empties, in the distorted cell with that orbital filled, since r²SCAN would spread it out, and moves with the valence-band top from r²SCAN to HSE06.", "At a charge of −2, it has 4 Se at 2.46 to 2.54 Å, where Ge had 4 Se at 2.33 to 2.38 Å. At a charge of +2, it has 4 Se at 2.46 to 2.71 Å, where Ge had 4 Se at 2.33 to 2.38 Å (of which 1 Se is now 4.17 Å away), and lies 1.8 Å off the site, and one Se atom has moved 2.3 Å off its site, and two Se have formed a bond of 2.39 Å. At a charge of −1 the defect has the localised hole. It is shared by two Se, which close from 3.92 to 3.60 Å and hold 46% and 34% of its orbital.", "At a charge of 0 it or the atoms near it can rearrange, but the best such structure that was found misses being stable by 0.02 eV where it comes nearest: it has 4 Se at 2.49 to 2.73 Å, where Ge had 4 Se at 2.33 to 2.38 Å (of which 1 Se is now 3.51 Å away), and lies 1.5 Å off the site, and one Se atom has moved 1.0 Å off its site, and two Se have formed a bond of 2.46 Å.", "At a charge of +2 the defect can capture an electron from the conduction-band bottom, which frees 1.45 eV. The atoms then move, by 10.1 amu^½ Å in mass-weighted distance, and give 1.08 eV to phonons, so the emission peaks at 0.37 eV. Of that relaxation, 0.13 eV is the correction for the cell's size, mostly for the ions' polarisation beyond it. The motion and its forces are only those within the cell. By the forces that set off that motion, the phonons' mean energy is 15 meV, and so the Huang–Rhys factor is 70. That makes the band 0.30 eV wide at half its height in the cold, and 0.56 eV at 300 K. The two states' parabolas cross 0.03 eV up, which is the classical barrier to capture without light. Any error in HSE06's gap passes into these energies. This capture is at the level (+2/+1), 0.98 eV above the valence-band top and 1.45 eV below the conduction-band bottom. That isn't among the levels above, since the state at a charge of +1 misses being stable by 0.31 eV where it comes nearest. In that state, with one unpaired electron and 86% of the atoms' spin on two Se, it has 4 Se at 2.44 to 2.63 Å, where Ge had 4 Se at 2.33 to 2.38 Å (of which 1 Se is now 3.86 Å away), and lies 1.6 Å off the site, and one Se atom has moved 1.6 Å towards the defect's site, and two Se have formed a bond of 2.38 Å. Stiff modes rule the phonons' mean energy, so the Huang–Rhys factor is a lower bound. By these energies so much of what the capture frees goes to phonons that it would hardly give light, so its peak and width are only for information. In our tests in GaN, this method's emission peaks were 0.15 to 0.9 eV too low.", "With the Fermi level less than 0.45 eV below the conduction-band bottom its energy is below zero, so it would form until it had pushed the Fermi level back.", "The remaining notes are on the crystal's structure and ground state.", "Learned potentials relaxed some other structures of this formula and put them higher, and DFT didn't calculate them, so one may still be lower."]}, "run_times": {"this_property": ["Our DFT code, r²SCAN single point (28 atoms, 18 k-points): 24 s on 4 vCPUs (AMD EPYC).", "Our DFT code, HSE06 single point with band energies (28 atoms, 18 k-points, bands at 1 k-point): 2.7 min on 32 vCPUs (AMD EPYC).", "Our DFT code, r²SCAN single point with band energies (28 atoms, 32 k-points, bands at 4 k-points): 13 s on 16 vCPUs (AMD EPYC).", "Our DFT code, r²SCAN DFPT Γ-point phonons, permittivity and Born charges with their ground state (28 atoms, 24 k-points, further k-points of its own for the field's response): 5.5 min on 16 vCPUs (AMD EPYC).", "pydefect, finite-size charge corrections, 35 runs: 2 to 4 s each on 4 vCPUs (AMD EPYC), summing to 92 s.", "Its runs, timed or not, include those on the perfect crystal, and any on an element, but not those behind its hull of competing phases."]}}